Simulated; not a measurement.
{"formula": "Bi3(TeO6)(BO3)", "space_group": "P6_3", "property": "point defect", "of": {"defect": "Bi vacancy"}, "method": {"name": "r²SCAN supercell at one k-point, searched from several starting structures in PBEsol, corrected for its size, and set against HSE06's band edges", "program": "VASP 6.6.1, with our DFT code for the band edges and the permittivity, and pydefect 0.10.1 for the correction", "known_error": "This sort of defect wasn't checked systematically, but donors' levels deeper than 0.1 eV were 0.4 eV from measured ones on average, and anion vacancies' 0.6 eV, and localised holes were up to 0.8 eV too deep; formation energies were 0.5 eV off for Schottky and Frenkel pairs, nearly all in halides, and a like calculation of neutral oxygen vacancies was 0.8 eV off."}, "notes": ["Charges from +3 to −3 were calculated, in a supercell of 84 atoms whose images lie 10.6 Å apart. There, at one mean-value k-point, away from Γ, VASP relaxed 61 defect structures with PBEsol, and then, with r²SCAN, the best at each charge that the defect held. A relaxation stops, often at its first step in the second functional, once it is predicted to gain under 4 meV more in the first or 8 meV in the second, and that gain is counted. One that runs out of steps may have up to 50 meV left. The size correction (after Kumagai and Oba) uses a static permittivity of 18 to 44 by axis.", "At a charge of −1 or above, the vacancy's holes can bond the anions around it in many ways. So further starting structures brought those anions together, or moved one towards the empty site. The most promising new structures, if any, were also relaxed in r²SCAN, and count where it finds them clearly lower. A still lower one isn't ruled out.", "The remaining notes are on the crystal's structure and ground state.", "With spin–orbit coupling a gap in r²SCAN is usually too narrow, so it needn't be nearer the real one than the gap without."], "caution": "Some of these results are doubtful; see the notes after them.", "values": {"host_band_gap_eV": 4.03, "stable_charges": [1, -2, -3], "further_charges_may_be_stable": true, "transition_levels": [{"charges": "+1/-2", "above_valence_band_eV": null, "below_conduction_band_eV": null}, {"charges": "-2/-3", "above_valence_band_eV": 1.37, "below_conduction_band_eV": 2.66, "kind": "hole localised at the defect"}], "formation_energy_with_fermi_level_at_valence_band_top_eV": {"+1": 5.09, "0": 5.92, "-1": 6.99, "-2": 7.23, "-3": 8.6}, "formation_energy_with_fermi_level_in_mid_gap_eV": 2.56, "growth_for_these_energies": {"favours_the_defect": "most", "chemical_potentials_from_elements_at_0_K_eV": {"Bi": -2.02}, "in_equilibrium_with": ["O₂ gas at 1000 K and 1 bar", "solid BiB₃O₆ from the Materials Project", "solid TeO₂ from the Materials Project"]}, "opposite_growth": {"chemical_potentials_from_elements_at_0_K_eV": {"Bi": -0.82}, "in_equilibrium_with": ["solid Bi₄O₃(BO₃)₂ from the Materials Project", "solid Bi₃B₅O₁₂ from the Materials Project", "solid Bi₂O₂(TeO₃) from the Materials Project"], "adds_to_formation_energy_eV": 1.2}, "unpaired_electrons": {"+1": 0, "-2": 1, "-3": 0}, "capture_of_a_carrier": {"charge_before": -2, "captures": "electron", "zero_phonon_line_eV": 2.66, "relaxation_energy_eV": 1.28, "mean_phonon_energy_meV": 48, "huang_rhys_factor": 26.8, "classical_barrier_to_nonradiative_capture_eV": 0.38, "emission_peak_if_radiative_eV": 1.38, "emission_width_at_300_K_eV": 0.68}}, "structure": {"cell": {"a": 8.798, "c": 5.87}, "sites": [["Bi", "6c", 0.0491, 0.3466, 0], ["B", "2a", 0, 0, 0.1851], ["Te", "2b", "1/3", "2/3", 0.5275], ["O", "6c", 0.079, 0.1799, 0.6798], ["O", "6c", 0.1249, 0.5842, 0.7161], ["O", "6c", 0.2141, 0.7538, 0.3395]], "relaxed_in": "r²SCAN", "starting_structure": "a measured one from the Crystallography Open Database"}, "ground_state": {"method": "r²SCAN", "program": "our DFT code", "energy_above_hull_meV_per_atom": 0, "magnetic_order": "none"}, "notes_on_the_results": {"notes": ["Aligned by the mean electrostatic potential, HSE06's valence-band top lies 0.51 eV below r²SCAN's, and its conduction-band bottom 0.21 eV above r²SCAN's, whose gap is 3.31 eV with the supercell's settings. These values leave out spin–orbit coupling, which narrows the ground state's gap by 0.45 eV. Unless it is said below, a deep level stays put while those edges move, so its depth changes by that edge's shift.", "The level (+1/−2) isn't settled, since if the localised hole comes out too deep, it comes out too near the valence band. The crossing (+1/−3) doesn't depend on that, and lies 0.88 eV above the valence-band top. At the level (−2/−3) the hole is localised on a single O (one with 1 Bi and 1 Te neighbours). Its energy is taken from the orbital that it empties, in the distorted cell with that orbital filled, since r²SCAN would spread it out, and moves with the valence-band top from r²SCAN to HSE06.", "At a charge of −3, its 6 nearest O (at first 2.23 to 2.50 Å away) move by up to 0.3 Å outwards. At a charge of +1, one O atom nearby moves 1.7 Å, and then has 2 O at 1.37 to 1.53 Å, while one other O atom moves 1.0 Å towards the site. At a charge of −2 the defect has the localised hole. 71% of its orbital is on one O, with 19% on another O nearby. The first O's bond to Te, of 1.86 Å, lengthens by 0.05 Å, and its bond to Bi, of 2.26 Å, lengthens by 0.28 Å.", "At a charge of −1 it or the atoms near it can rearrange, but the best such structure that was found misses being stable by 0.47 eV where it comes nearest: its 6 nearest O (at first 2.23 to 2.50 Å away) move by up to 0.4 Å outwards and 0.5 Å inwards, and two O have formed a bond of 1.58 Å.", "At a charge of −2 the defect can capture an electron from the conduction-band bottom, which frees 2.66 eV. The atoms then move, by 4.8 amu^½ Å in mass-weighted distance, and give 1.28 eV to phonons, so the emission peaks at 1.38 eV. Of that relaxation, 0.29 eV is the correction for the cell's size, mostly for the ions' polarisation beyond it. The motion and its forces are only those within the cell. By the forces that set off that motion, the phonons' mean energy is 48 meV, and so the Huang–Rhys factor is 27. That makes the band 0.58 eV wide at half its height in the cold, and 0.68 eV at 300 K. The two states' parabolas cross 0.38 eV up, which is the classical barrier to capture without light. Any error in HSE06's gap passes into these energies. Stiff modes rule the phonons' mean energy, so the Huang–Rhys factor is a lower bound. The electron is taken from its band's edge, though by this method it first traps itself in this crystal, by 0.74 eV, which would lower the zero-phonon line by as much. In our tests in GaN, this method's emission peaks were 0.15 to 0.9 eV too low.", "These further numbers aren't settled. A state at a charge of +3 isn't counted, since this method can't put a further, loosely held hole on the same footing as the trapped first one. If it is counted, then by r²SCAN's own states, at +3, +2, +1, 0, −1, −2 and −3, without the trapped one, (+3/+1) lies 0.40 eV above the valence-band top.", "With the Fermi level at the conduction-band bottom, Te on Bi's site and a distant vacancy of Te together cost 5.0 eV less, so there this vacancy may turn into such a pair. By this method a hole also traps itself in the perfect crystal, by 0.33 eV, so no more than the rest of its depth binds it to the defect.", "These numbers aren't settled, and are only for information. Counted from the valence-band top, the runs put the level (+1/−2) at 0.71 eV.", "O₂ is taken as no richer than at 1000 K and 1 bar, and all else is at 0 K. With the Fermi level less than 1.16 eV below the conduction-band bottom its energy is below zero, so it would form until it had pushed the Fermi level back.", "The size correction reaches 1.7 eV, so the energy at a charge of −3 is less sure. Only the nearest neighbours are listed, so longer bonds may be left out. In such a compound of Bi, HSE06's gap may be too wide as well as too narrow, and the levels' depths err with it. The edges' error also passes into the formation energies of charged states, and of those with a shallow or localised carrier.", "The remaining notes are on the crystal's structure and ground state.", "Without spin–orbit coupling, a wide gap in r²SCAN of an oxide of Bi is typically within about 10% of the measured edge of absorption."]}, "run_times": {"this_property": ["Our DFT code, HSE06 single point with band energies (28 atoms, 36 k-points, bands at 4 k-points): 3.6 min on 16 vCPUs (AMD EPYC).", "Our DFT code, r²SCAN single point with band energies (28 atoms, 80 k-points, bands at 4 k-points): 34 s on 4 vCPUs (AMD EPYC).", "Our DFT code, r²SCAN DFPT Γ-point phonons, permittivity and Born charges with their ground state (28 atoms, 36 k-points, further k-points of its own for the field's response): 1.8 min on 16 vCPUs (AMD EPYC).", "pydefect, finite-size charge corrections, 79 runs: 2 to 10 s each on 4 vCPUs, summing to 3.8 min.", "Its runs, timed or not, include those on the perfect crystal, and any on an element, but not those behind its hull of competing phases."]}}